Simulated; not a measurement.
{"formula": "PdIn5", "space_group": "Pmma", "property": "Bader charges", "method": {"name": "r²SCAN, with Bader's analysis of the density", "program": "our DFT code", "known_error": "In our tests on over 100 crystals, our DFT code's and VASP's mean charges of an element differed by 0.01 e in the median, and by about 0.3 e at most, in perchlorates, where our DFT code's match a calculation with all the electrons."}, "notes": ["Sites are numbered by element in the order of the structure's list, and are given only where an element's atoms differ by 0.05 e or more.", "A Bader charge is not an oxidation state: in a salt it's usually smaller, and in an alloy it also counts how the atoms share the space.", "Our own script averages the atoms' charges, and gives any maximum of the density on a bond between two like atoms of a non-metal or metalloid to those atoms.", "Electrons between the atoms, as in an electride, count as an atom's unless the density has a maximum there."], "values": {"mean_charges_e": {"Pd": -0.85, "In": 0.17}, "charges_of_unlike_sites_e": {"In1": 0.26, "In2": 0.2, "In3": 0.06, "In4": 0.16}, "mean_basin_volumes_Å3": {"Pd": 21.0, "In": 24.0}}, "structure": {"cell": {"a": 8.787, "b": 4.245, "c": 7.547}, "sites": [["Pd", "2e", 0.25, 0, 0.2024], ["In", "2a", 0, 0, 0], ["In", "2e", 0.25, 0, 0.5704], ["In", "2f", 0.25, 0.5, 0.9026], ["In", "4j", 0.057, 0.5, 0.3143]], "relaxed_in": "r²SCAN", "starting_structure": "a calculated one from the Alexandria database"}, "ground_state": {"method": "r²SCAN", "program": "our DFT code", "energy_above_hull_meV_per_atom": 39, "magnetic_order": "none"}, "notes_on_the_results": {"notes": ["The remaining notes are on the crystal's structure and ground state.", "Another structure of this formula, one built by analogy with a form of PdAuIn₄, in space group P4/mmm, lies 20 meV per atom below the crystal."]}, "run_times": {"this_property": ["Our DFT code, r²SCAN single point with Bader charges (12 atoms, 320 k-points): 15 s on 16 vCPUs (AMD EPYC)."]}}